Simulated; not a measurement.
{"formula": "Ca2CoVO6", "space_group": "P2_1/m", "property": "magnetic ordering temperature, exchange couplings and magnons", "method": {"name": "r²SCAN linear response, with a classical Monte Carlo", "program": "The DFT code and UppASD 6.0.2", "known_error": "On insulators it came within a fifth of the measured ordering temperature for 10 of 16 in our first test, but within a quarter for only 3 of 11 in a second, where it gave 0.5 to 5 times the measured one."}, "notes": ["These values belong to the calculated collinear order, which may well not be the real one, and another order would have others.", "The spins are turned slightly, with all the electrons free to relax, and the energy is mapped on E = −Σ J e·e over pairs of unit vectors, so a positive J favours parallel spins.", "The magnons are from linear spin-wave theory without anisotropy.", "The response is on a k-mesh of 72 points, with 412 empty bands and a smearing of 0.05 eV.", "The response leaves out the U with which the crystal was relaxed.", "The Curie–Weiss temperature is much rougher than an ordering temperature, and can have the wrong sign where couplings compete.", "A coupling's neighbours are the number of such pairs that an atom of its first site has, on average.", "With the same couplings, quantum spins S would have mean-field and Curie–Weiss temperatures (S + 1)/S times as large as these classical ones.", "The remaining notes are on the crystal's structure and ground state.", "In our tests on oxides, the gap in r²SCAN with a U missed measured ones by 0.5 eV on average, and was about as often too wide as too narrow.", "r²SCAN+U can choose the wrong magnetic order, or give one to a crystal that really has none."], "values": {"neel_temperature_K": 276, "mean_field_temperature_K": 572, "curie_weiss_temperature_K": -516, "model_keeps_the_order": true, "magnon_bandwidth_meV": 83, "fastest_magnon_speed_km_per_s": 44, "slowest_magnon_speed_km_per_s": 24, "mean_spins_with_what_they_induce_μB": {"Co": 3.71}, "chief_couplings": [{"pair": "Co–Co", "distance_Å": 3.7, "neighbours": 2, "spins": "opposed", "J_meV": -59.8}, {"pair": "Co–Co", "distance_Å": 5.34, "neighbours": 2, "spins": "opposed", "J_meV": -0.45}, {"pair": "Co–Co", "distance_Å": 7.4, "neighbours": 2, "spins": "parallel", "J_meV": 3.2}, {"pair": "Co–Co", "distance_Å": 7.62, "neighbours": 2, "spins": "opposed", "J_meV": -4.9}, {"pair": "Co–Co", "distance_Å": 7.64, "neighbours": 2, "spins": "opposed", "J_meV": -4.6}]}, "structure": {"cell": {"a": 5.341, "b": 7.397, "c": 5.45, "beta": 90.12}, "sites": [["Ca", "2e", 0.0107, 0.25, 0.4508], ["Ca", "2e", 0.4915, 0.25, 0.955], ["Co", "2a", 0, 0, 0], ["V", "2d", 0.5, 0, 0.5], ["O", "2e", 0.5793, 0.25, 0.5199], ["O", "2e", 0.9288, 0.25, 0.0133], ["O", "4f", 0.2223, 0.0391, 0.6972], ["O", "4f", 0.3047, 0.0414, 0.2227]], "relaxed_in": "r²SCAN+U (U = 2.3 eV on Co and 1 eV on V)", "starting_structure": "a calculated one from the Open Quantum Materials Database"}, "ground_state": {"method": "r²SCAN+U", "program": "dft", "energy_above_hull_meV_per_atom": 88, "magnetic_order": "antiferromagnetic", "kind_of_order_is_decided_in_this_method": false}, "notes_on_the_results": {"notes": ["In this calculation it is an insulator.", "All of one atom's couplings add up to: Co +148 meV. In such a sum each counts as positive where it favours this order. The model fades them out between 7 and 14 Å, and each sum is of the faded ones, though the chief couplings are given whole. In the model, parallel spins lie 141 meV per spin above this order, with the structure held.", "In the model this order is stable against every small turn, so no spiral, canting or other order lies lower."]}, "run_times": {"this_property": ["r²SCAN single point (40 atoms, 36 k-points, spin-polarised, light settings): 39 s on 16 vCPUs (AMD EPYC).", "r²SCAN single point with exchange couplings (40 atoms, 72 k-points, spin-polarised): 18 min on 16 vCPUs (AMD EPYC).", "UppASD, classical Heisenberg Monte Carlo temperature scan with the model's ground state and spin waves (4 spins and 212 couplings per cell, supercells of some thousands of spins): 38 s on 16 vCPUs (AMD EPYC).", "Together these used 5.2 vCPU-hours."]}}